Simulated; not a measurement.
{"formula": "YCoGa", "space_group": "P-62m", "property": "magnetic ground state among collinear orders", "method": {"name": "r²SCAN", "program": "dft", "known_error": "On metals of V to Ni other than oxides and halides in our tests, it told rightly whether a magnet has a net moment or is an antiferromagnet in 82 of 96, made strong magnets' net moments 14% too large on average, and gave moments to 13 of 22 that have no magnetic order. Its competing phases and elements may have used any of our builds. Put on one zero, their energies agreed within 0.13 meV per atom in nine of ten, but about one magnetic run in fifty ended in another state."}, "notes": ["The moments are spins alone, and a site's is that within a sphere whose radius is about 0.4 of its atom's shortest bond.", "A label such as Co1 counts that element's sites, in the structure's order.", "r²SCAN puts the magnetic metals Cr, Fe and Co too low in energy beside many of their compounds, so one that has been made can seem unstable, most of all where that element is among its competing phases.", "Plain r²SCAN's moments in the antiferromagnetic metals that we tested were about right where the measured ones are large, but 1 to 2 μB too high where those are about 2 μB or less. Plain r²SCAN also gives moments, small or large, to many metals that have no magnetic order."], "caution": "Some of these results are doubtful; see the notes after them.", "values": {"magnetic_order": "antiferromagnetic", "kind_of_order_is_decided_in_this_method": true, "net_moment_μB_per_formula_unit": 0.0, "site_moments_μB": {"Y": [0.12, -0.12, 0.02, -0.02], "Co1": [0.65, -0.65], "Co2": [1.3, -1.3]}, "list_of_orders": [{"order": "the ground state's order (spins opposed in none of the Co1–Co1 pairs at 3.79 Å, 2/3 of the Co2–Co2 pairs at 4.02 Å and 2/3 of the Co1–Co2 pairs at 4.45 Å)", "energy_meV_per_magnetic_atom": -9.3}, {"order": "spins opposed in none of the Co1–Co1 pairs at 3.79 Å, none of the Co2–Co2 pairs at 4.02 Å and all of the Co1–Co2 pairs at 4.45 Å", "energy_meV_per_magnetic_atom": 0}, {"order": "spins opposed in none of the Co1–Co1 pairs at 3.79 Å, 2/3 of the Co2–Co2 pairs at 4.02 Å and 1/3 of the Co1–Co2 pairs at 4.45 Å", "energy_meV_per_magnetic_atom": 7.8}, {"order": "spins opposed in all of the Co1–Co1 pairs at 3.79 Å, 1/3 of the Co2–Co2 pairs at 4.02 Å and half of the Co1–Co2 pairs at 4.45 Å", "energy_meV_per_magnetic_atom": 42}]}, "structure": {"cell": {"a": 7.034, "c": 3.741}, "sites": [["Y", "3f", 0.4089, 0, 0], ["Co", "1a", 0, 0, 0], ["Co", "2d", "1/3", "2/3", 0.5], ["Ga", "3g", 0.757, 0, 0.5]], "relaxed_in": "r²SCAN", "starting_structure": "a calculated one from the Open Quantum Materials Database"}, "ground_state": {"method": "r²SCAN", "program": "dft", "energy_above_hull_meV_per_atom": 152}, "notes_on_the_results": {"notes": ["By their coarse meshes of k-points, the list's energies can be several meV off.", "Another structure of this formula, one from the Materials Project in space group Pnma, lies 99 meV per atom below the crystal.", "Spins are parallel out to 3.74 Å, and opposed in 2/3 of the Co2–Co2 pairs at 4.06 Å and in 2/3 of the Co1–Co2 pairs at 4.47 Å. The spins form alternating (110) layers, 3.5 Å apart.", "This is the lowest state found from ten collinear starts. The list's distances and energies, per Co, are from rougher runs with fewer k-points, on the structure relaxed from parallel spins. With the two compared states relaxed and with the full k-points, this state lies 14.2 meV per Co below the state that parallel spins led to. Some spins of a parallel start turned over by themselves, so there is no relaxed parallel state to compare with. The list leaves out further states, from +8.7 up.", "In its magnetic order, a distortion strains the crystal by up to 1.0% and shifts atoms by up to 0.03 Å, which is averaged out in the structure that is given."]}}